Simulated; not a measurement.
{"formula": "AgInGeSe4", "space_group": "I-4", "property": "second-order optical susceptibility", "method": {"name": "r²SCAN perturbation theory to third order, for the electrons at low frequency with the ions held, on the structure from r²SCAN+rVV10", "program": "The DFT code, with our own scripts for the figures over directions", "known_error": "In our tests on CdTe, ZnGeP₂, GaAs and ZnO, whose gaps in r²SCAN are under 1.5 eV, the largest entries were 1.2, 1.2, 1.35 and 3.2 times those measured with infrared light (ZnO's by Zu et al., arXiv:2304.14532), and a smaller entry was far rougher."}, "notes": ["The response has local fields but no excitons, and keeps r²SCAN's own gap, which is about 1.4 eV on its k-mesh, though a mesh can miss the band edges.", "d is half of χ⁽²⁾, in Voigt's notation with x, y and z along a, b and c. Symmetry, and Kleinman's at low frequency, gives the entries that aren't listed, and all change sign in the inverted crystal.", "A powder's d is Kurtz and Perry's root mean square over orientations, which ignores phase matching. The largest d is a size, without its sign.", "The remaining notes are on the crystal's structure and ground state.", "r²SCAN+rVV10 puts Cu's and Ag's filled d levels too high, so such a compound's gap is typically 0.6 to 1.1 eV too narrow, and can close."], "values": {"powder_d_pm_per_V": 61.3, "largest_d_with_pump_and_harmonic_polarised_alike_pm_per_V": 83.7, "light_polarised_for_that_d": "at θ = 55° from z and φ = −29° from x", "d_pm_per_V": {"d14": 61.0, "d31": -39.2}, "refractive_indices_for_light_polarised": {"across c": 2.808, "along c": 2.804}, "miller_ratio_pm_per_V": 0.189}, "structure": {"cell": {"a": 5.772, "c": 10.904}, "sites": [["Ag", "2a", 0, 0, 0], ["In", "2c", 0, 0.5, 0.25], ["Ge", "2b", 0, 0, 0.5], ["Se", "8g", 0.2012, 0.2572, 0.6324]], "relaxed_in": "r²SCAN+rVV10", "starting_structure": "a calculated one from the Materials Project"}, "ground_state": {"method": "r²SCAN+rVV10", "program": "dft", "energy_above_hull_meV_per_atom": 0, "magnetic_order": "none"}, "notes_on_the_results": {"notes": ["Miller's ratio is the powder's d over the cube of the mean linear susceptibility. The run bounds its own numerical error at 0.02 pm/V in an entry of d."]}, "run_times": {"this_property": ["r²SCAN DFPT Raman tensors and χ⁽²⁾ with their ground state (7 atoms, 4×4×4 k-mesh, 9×9×9 k-mesh for the density and further k-points of its own for the field's response): 7.2 min on 16 vCPUs (AMD EPYC)."]}}